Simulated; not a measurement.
{"formula": "C14H10ClN3S", "space_group": "P-1", "property": "refractive index and optical absorption", "method": {"name": "r²SCAN+rVV10 by independent particles, moved to HSE06's gap, without excitons, local fields, phonons or spin–orbit coupling", "program": "dft", "known_error": "In our tests on three crystals of molecules or rare-gas atoms the refractive index was 6 to 9% too high, partly because their relaxed cells are denser than the measured ones."}, "notes": ["Local fields, which are strong in a molecule or a molecular ion, would lower the index most along its bonds, and can halve the birefringence.", "The onsets rest on HSE06's gap, which is too narrow in such crystals, and leave out excitons, which lower a real edge and so take back much of that error, or reverse it. In our two tests, that gap lay 0.3 and 0.4 eV above the measured edge of absorption.", "Coordinates of k are in the reciprocal axes of the conventional cell.", "The remaining notes are on the crystal's structure and ground state.", "In a crystal of molecules, the gap in r²SCAN+rVV10 was typically 35 to 45% narrower than by G₀W₀ in our tests."], "values": {"refractive_index_at_long_wavelengths": 1.82, "electronic_permittivity": 3.31, "refractive_index_at_589_nm": 1.88, "refractive_index_at_589_nm_by_polarisation": {"at 43° from c": 1.68, "at 28° from b": 1.92, "at 28° from a": 2.01}, "birefringence_at_long_wavelengths": 0.296, "birefringence_at_589_nm": 0.335, "abbe_number": 20, "onset_of_direct_absorption_at_1_per_μm_eV": 4.06, "onset_above_band_gap_eV": 0.0, "onset_of_direct_absorption_at_10_per_μm_eV": 4.2, "direct_absorption_at_589_nm_per_μm": 0, "efficiency_of_an_ideal_solar_cell_0.5_μm_thick_by_direct_absorption_percent": 0.0}, "structure": {"cell": {"a": 6.854, "b": 9.494, "c": 10.653, "alpha": 96.24, "beta": 107.21, "gamma": 94.42}, "sites": [["C", "2i", 0.0354, 0.2441, 0.4845], ["C", "2i", 0.0219, 0.1151, 0.8539], ["C", "2i", 0.0412, 0.6361, 0.3253], ["C", "2i", 0.0737, 0.1381, 0.1743], ["C", "2i", 0.0771, 0.9776, 0.8544], ["C", "2i", 0.0921, 0.7409, 0.4365], ["C", "2i", 0.1378, 0.4581, 0.7004], ["C", "2i", 0.1662, 0.6171, 0.2361], ["C", "2i", 0.1843, 0.8648, 0.1756], ["C", "2i", 0.2129, 0.3381, 0.5124], ["C", "2i", 0.2627, 0.4465, 0.6193], ["C", "2i", 0.2801, 0.1163, 0.2048], ["C", "2i", 0.3372, 0.9791, 0.2054], ["C", "2i", 0.3385, 0.6582, 0.0937], ["H", "2i", 0.0074, 0.8386, 0.6003], ["H", "2i", 0.0314, 0.2457, 0.1729], ["H", "2i", 0.1393, 0.2056, 0.8789], ["H", "2i", 0.1781, 0.5407, 0.7855], ["H", "2i", 0.2381, 0.9611, 0.8814], ["H", "2i", 0.3095, 0.3271, 0.4485], ["H", "2i", 0.3976, 0.2067, 0.2286], ["H", "2i", 0.3996, 0.5214, 0.6402], ["H", "2i", 0.3905, 0.4408, 0.0726], ["H", "2i", 0.4971, 0.9604, 0.23], ["N", "2i", 0.218, 0.4933, 0.1988], ["N", "2i", 0.2364, 0.7221, 0.1743], ["N", "2i", 0.3211, 0.5204, 0.1114], ["S", "2i", 0.4523, 0.7338, 0.9943], ["Cl", "2i", 0.3252, 0.8486, 0.4859]], "relaxed_in": "r²SCAN+rVV10", "starting_structure": "a measured one from the Crystallography Open Database"}, "ground_state": {"method": "r²SCAN+rVV10", "program": "dft", "energy_above_hull_meV_per_atom": 279, "magnetic_order": "none"}, "notes_on_the_results": {"notes": ["Every transition is moved up by 0.78 eV, which makes the least direct gap 4.06 eV, as in HSE06. That is also its band gap, to within 0.02 eV.", "The transition across r²SCAN+rVV10's least direct gap, at the zone-boundary point k = (0.5, 0, −0.5), is weak: its Kane energy 2|p|²/m is 0.43 eV, as a mean over polarisations. The first transition at that point whose mean Kane energy is 1 eV or more lies 1.25 eV higher.", "Some polarisation reaches 1 per μm at 4.06 eV, and at 4.70 eV all of them do, a spread of 0.65 eV. The first polarisation lies at 40° from c and the last at 55° from a, 84° apart.", "Up to 11 eV, the mean ε₂, smoothed by 0.1 eV, has peaks of 1.2 at 4.3 eV, 5.5 at 5.4 eV, 5.2 at 5.8 eV and 1.7 at 8.9 eV.", "The remaining notes are on the crystal's structure and ground state.", "Its volume ends 7% smaller than in the measured structure from which it began. The calculation leaves out thermal and zero-point expansion."]}, "run_times": {"this_property": ["HSE06 single point with band energies (58 atoms, 12 k-points, bands at 6 k-points): 19 s on 32 vCPUs (AMD EPYC).", "r²SCAN+rVV10 single point with independent-particle optics (58 atoms, 36 k-points, 245 bands, k·p interpolation between the k-points): 49 s on 16 vCPUs (AMD EPYC).", "r²SCAN+rVV10 single point with independent-particle optics (58 atoms, 36 k-points, 1 k-point for the optics, 84 empty bands): 33 s on 16 vCPUs (AMD EPYC).", "Together these used 32 vCPU-minutes."]}}